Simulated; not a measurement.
{"formula": "CuPS3", "space_group": "P4_2/mnm", "property": "vacancy", "of": {"defect": "Cu vacancy", "charge": 0}, "method": {"name": "r²SCAN supercell, relaxed in a fixed cell", "program": "dft", "known_error": "In 25 pure metals the vacancy's energy was 0.3 eV from the measured one on average and up to 1.1 eV off, and five vacancies other than O's in compounds with a gap were 0.2 to 1.1 eV too low; no alloy or metallic compound was checked, and of magnetic compounds only two oxides, whose O vacancies were 0.3 and 0.9 eV too high."}, "notes": ["It is in a supercell of 80 atoms that repeats every 10.6 Å.", "In the compound the chemical potential of Cu is at most its element's, and wherever it is lower, the vacancy costs less by as much.", "This functional tends to spread holes that may really be localised, with a distortion and a deep level, and no starting structure was made to localise a single one.", "Only the neutral defect was calculated, though in a crystal with a gap a charged one may cost less.", "The remaining notes are on the crystal's structure and ground state.", "r²SCAN puts Cu's and Ag's filled d levels too high, so such a compound's gap is typically 0.6 to 1.1 eV too narrow, and can close."], "caution": "Some of these results are doubtful; see the notes after them.", "values": {"formation_energy_with_its_atom_put_in_its_element_eV": 0.94, "the_same_with_no_atom_moved_eV": 1.19, "element_as": "fcc Cu (space group Fm-3m)", "change_of_net_moment_muB": null}, "structure": {"cell": {"a": 5.318, "c": 14.903}, "sites": [["Cu", "4d", 0, 0.5, 0.25], ["P", "4e", 0, 0, 0.0957], ["S", "4f", 0.2089, 0.2089, 0], ["S", "8j", 0.2671, 0.2671, 0.3366]], "relaxed_in": "r²SCAN", "starting_structure": "a calculated one from the Materials Project"}, "ground_state": {"method": "r²SCAN", "program": "dft", "energy_above_hull_meV_per_atom": 0, "magnetic_order": "none"}, "notes_on_the_results": {"notes": ["Relaxing moves the nearest atoms: 4 S by 0.10 Å inwards.", "It has no moment in this cell, where both spins share an odd number of electrons equally, though a lone vacancy would have at least one unpaired. The crystal's gap in r²SCAN is 1.41 eV, and the vacancy leaves 1.0 holes in the valence band or near it. Electrons or holes crowd the band of so small a cell, and an estimate of that, 0.02 eV, has been taken off the energy.", "A learned potential (PET-OMat) gave DFT its first guess, and found no other low minimum by pushing the atoms around this vacancy."]}, "run_times": {"this_property": ["The learned potential PET-OMat, relaxations of a supercell with a vacancy (79 atoms, 1 defect position): 51 s on 16 vCPUs (AMD EPYC).", "r²SCAN relaxation in a fixed cell, 2 runs (4 k-points, 4 steps): 17 s (80 atoms) and 22 s (79 atoms) on 16 vCPUs (AMD EPYC).", "r²SCAN single point, 3 runs (79 atoms): from 23 s to 30 s (both of those: 4 k-points, spin-polarised) on 16 vCPUs (AMD EPYC), summing to 82 s.", "r²SCAN single point, 3 runs: from 8 s (20 atoms, 16 k-points) to 37 s (79 atoms, 4 k-points) on 4 vCPUs (AMD EPYC), summing to 63 s.", "Together these used 50 vCPU-minutes.", "Its runs, timed or not, include those on the perfect crystal, but not any shared ones behind its element's energy."]}}